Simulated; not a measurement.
{"formula": "Fe3Al2Si4", "space_group": "Cmcm", "property": "relaxed structure and ground state", "method": {"name": "PBE", "program": "dft", "in_general": "The crystal is relaxed with density functional theory in a plane-wave PAW code, using PBE, a GGA functional, with spin. DFT starts from a learned potential's guess (PET-MAD or PET-OMat) where that lies near the starting structure, and from the starting structure too where the guess goes far. A few collinear magnetic orders are tried wherever a moment survives, and the relaxation keeps the starting symmetry unless such an order lowers it. All this is at 0 K, for perfectly ordered crystals, without zero-point energy, spin–orbit coupling, a Hubbard U or long-range dispersion forces."}, "structure": {"cell": {"a": 3.655, "b": 12.217, "c": 10.076}, "sites": [["Fe", "4c", 0, 0.1472, 0.25], ["Fe", "8f", 0, 0.3501, 0.1256], ["Al", "8f", 0, 0.4426, 0.6093], ["Si", "4c", 0, 0.7587, 0.25], ["Si", "4c", 0, 0.9542, 0.25], ["Si", "8f", 0, 0.1804, 0.0134]], "relaxed_in": "PBE", "starting_structure": "a measured one from the Crystallography Open Database", "before_relaxation": {"space_group": "Cmcm", "cell": {"a": 3.669, "b": 12.385, "c": 10.147}, "sites": [["Fe", "4c", 0, 0.1472, 0.25], ["Fe", "8f", 0, 0.351, 0.1254], ["Al", "8f", 0, 0.4425, 0.6086], ["Si", "4c", 0, 0.7604, 0.25], ["Si", "4c", 0, 0.9552, 0.25], ["Si", "8f", 0, 0.1809, 0.015]]}}, "values": {"volume_Å3_per_atom": 12.5, "density_g_per_cm3": 4.93, "formation_energy_eV_per_atom": -0.428, "band_gap_eV": 0.0, "magnetic_order": "none"}, "measured": ["Measured at 293 K: a = 3.669 Å, b = 12.385 Å and c = 10.147 Å (Yanson et al., Acta Crystallographica C, 1996; COD 2005762). The relaxed volume is 2.4% smaller. In the measured cell, the relaxed fractional coordinates put every atom within 0.03 Å of its measured place."], "notes_on_the_results": {"notes": ["Relaxed Fe₃Al₂Si₄: space group Cmcm, 18 atoms in the primitive cell, 12.50 Å³ per atom, 4.93 g/cm³", "Neighbours: Fe1 has 5 Si (2 at 2.28, 1 at 2.36 and 2 at 2.42 Å), 4 Al at 2.56 Å and 2 Fe at 2.78 Å. Fe2 has 7 Si at 2.33 to 2.55 Å, 2 Fe at 2.51 and 2.78 Å and 2 Al at 2.54 and 2.62 Å. Al has 4 Fe (1 at 2.54, 2 at 2.56 and 1 at 2.62 Å), 5 Si (2 at 2.56, 2 at 2.63 and 1 at 2.84 Å) and 2 Al at 2.61 and 2.84 Å. Si1 has 6 Fe (2 at 2.28 and 4 at 2.48 Å), 3 Si (1 at 2.39 and 2 at 2.76 Å) and 2 Al at 2.84 Å. Si2 has 5 Fe (1 at 2.36 and 4 at 2.55 Å), 1 Si at 2.39 Å and 4 Al at 2.63 Å. Si3 has 4 Fe (2 at 2.33, 1 at 2.36 and 1 at 2.42 Å), 3 Si (2 at 2.51 and 1 at 2.76 Å) and 2 Al at 2.56 Å.", "Formation energy: −0.428 eV per atom, from ferromagnetic bcc Fe (space group Im-3m), fcc Al (space group Fm-3m) and Si (space group Fd-3m).", "Magnetism: no moments. No lower state came from starting with parallel or opposed spins.", "Band gap (PBE): none, so it is a metal. Its electrons could fill whole bands, but these overlap the next by at least 1.42 eV. The density of states at the Fermi level, averaged over about 0.1 eV, is 0.22 per eV per atom."]}, "run_times": {"this_calculation": ["PBE single point, 12 runs (18 atoms): from 13 s (180 k-points, light settings) to 42 s (180 k-points, spin-polarised, light settings) on 4 vCPUs (AMD EPYC), summing to 5.2 min.", "PBE single point, 8 runs (spin-polarised, light settings): from 8 s (36 atoms, 90 k-points) to 18 s (18 atoms, 144 k-points) on 16 vCPUs, summing to 1.7 min.", "PBE relaxation (18 atoms, 180 k-points, 6 steps): 14 s on 16 vCPUs (Intel Xeon).", "PBE single point with band energies (18 atoms, 192 k-points, bands at 187 k-points): 15 s on 16 vCPUs (Intel Xeon).", "Together these used 56 vCPU-minutes."]}}